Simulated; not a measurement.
{"formula": "Y2RhCu", "space_group": "P2_1/m", "property": "relaxed structure and formation energy", "method": {"name": "r²SCAN", "program": "dft", "known_error": "On alloys and other crystals with few anions or none in our tests, it missed measured formation enthalpies by 0.05 eV per atom and volumes by 1.5% on average. Its competing phases and elements may have used one too. Put on one zero, their energies agreed within 0.13 meV per atom in nine of ten, but about one magnetic run in fifty ended in another state."}, "notes": ["A learned potential took the relaxation's first steps, and DFT finished it. No distortion of lower symmetry was looked for, except any that an order of spins or orbitals brings, so the crystal may be unstable against one.", "The hull is built from a list of measured and predicted phases of these elements, in the same method. Most of those were relaxed by a learned potential and then loosely by DFT, which in a few left the potential's cell as it was.", "In our tests the cohesive energies of 22 transition metals missed by 0.4 eV per atom on average, and a compound carries its elements' errors in proportion.", "The states at the Fermi level are averaged over about 0.1 eV.", "A label such as Y1 counts that element's sites, in the structure's order.", "The formation energy is relative to hcp Y (ferromagnetic in r²SCAN, unlike the real metal; the moments lower it by about 40 meV per atom), fcc Rh and fcc Cu."], "caution": "Some of these results are doubtful; see the notes after them.", "structure": {"cell": {"a": 5.585, "b": 4.275, "c": 7.643, "beta": 110.32}, "sites": [["Y", "2e", 0.2184, 0.25, 0.4347], ["Y", "2e", 0.2256, 0.25, 0.9276], ["Rh", "2e", 0.6529, 0.25, 0.2855], ["Cu", "2e", 0.6505, 0.25, 0.7886]], "relaxed_in": "r²SCAN", "before_relaxation": {"source": "a calculated one from the Open Quantum Materials Database", "space_group": "P2_1/m", "cell": {"a": 5.593, "b": 4.333, "c": 7.641, "beta": 110.23}, "sites": [["Y", "2e", 0.2167, 0.25, 0.434], ["Y", "2e", 0.2254, 0.25, 0.9272], ["Rh", "2e", 0.6527, 0.25, 0.2861], ["Cu", "2e", 0.6535, 0.25, 0.7883]]}}, "values": {"formation_energy_eV_per_atom": -0.584, "energy_above_hull_meV_per_atom": 0, "cohesive_energy_eV_per_atom": 4.98, "band_gap_eV": 0.0, "states_at_fermi_level_per_eV_per_atom": 0.77, "unenhanced_sommerfeld_coefficient_mJ_per_K2_per_mol_of_atoms": 1.82, "density_g_per_cm3": 6.68, "volume_Å3_per_atom": 21.39, "magnetic_order": "none", "dimensions_of_bonding": 3, "is_polar": false, "nearest_neighbours_Å": {"Rh–Cu": 2.66, "Y–Rh": 2.91}, "neighbours": {"Y1": "4 Rh (2 at 2.93, 1 at 2.96 and 1 at 3.02 Å), 3 Cu (1 at 2.93 and 2 at 2.98 Å) and 7 Y at 3.63 to 3.75 Å", "Y2": "3 Rh (2 at 2.91 and 1 at 2.94 Å), 4 Cu (1 at 2.92, 2 at 2.95 and 1 at 3.01 Å) and 7 Y (2 at 3.58, 2 at 3.69 and 3 at 3.75 Å)", "Rh": "2 Cu at 2.66 Å and 7 Y at 2.91 to 3.02 Å", "Cu": "2 Rh at 2.66 Å and 7 Y at 2.92 to 3.01 Å"}, "lowest_mixture_of_other_formulas": [{"formula": "Y5Rh3", "space_group": "P4/ncc", "share_of_atoms": 0.5, "formation_energy_eV_per_atom": -0.737, "structure_is_by_analogy": true}, {"formula": "YCu2", "space_group": "Imma", "share_of_atoms": 0.375, "formation_energy_eV_per_atom": -0.244, "structure_is_from": "the Materials Project"}, {"formula": "YRh", "space_group": "Pm-3m", "share_of_atoms": 0.125, "formation_energy_eV_per_atom": -0.874, "structure_is_from": "the Materials Project"}], "energy_above_that_mixture_meV_per_atom": -14}, "notes_on_the_results": {"notes": ["Learned potentials relaxed some other structures of this formula and put them higher, and DFT didn't calculate them, so one may still be lower. The nearest is in space group Fm-3m, and is estimated to lie about 25 meV per atom higher.", "The relaxed crystal is itself among the listed phases, one from OQMD.", "No lower state came from starting with parallel or opposed spins."]}, "run_times": {"relaxation_and_ground_state": ["The learned potential PET-MAD, first guess at the structure, which DFT may not use (8 atoms): 18 s on 4 vCPUs (AMD EPYC).", "r²SCAN single point, 9 runs (8 atoms): from 12 s (210 k-points, light settings) to 37 s (210 k-points, spin-polarised, light settings) on 4 vCPUs (AMD EPYC), summing to 3.8 min.", "r²SCAN single point, 3 runs: from 12 s (8 atoms, 560 k-points) to 17 s (16 atoms, 96 k-points, spin-polarised, light settings) on 16 vCPUs (AMD EPYC), summing to 45 s.", "r²SCAN relaxation (8 atoms, 240 k-points, 4 steps): 11 s on 16 vCPUs (AMD EPYC).", "r²SCAN single point with band energies (8 atoms, 270 k-points, bands at 378 k-points): 13 s on 16 vCPUs (AMD EPYC).", "Together these used 35 vCPU-minutes."]}}